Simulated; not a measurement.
{"defect": "N in place of O", "place": "0.7 Å into the amorphous SiO₂ from interface 2, strained Si₀.₇₅Ge₀.₂₅(001) under SiO₂", "stack": "SiO₂ on strained Si₀.₇₅Ge₀.₂₅(001)", "series": ["N on the O site in a stack of SiO₂ on strained Si₀.₇₅Ge₀.₂₅(001), by its depth at interface 2, strained Si₀.₇₅Ge₀.₂₅(001) under SiO₂"], "model": "The clean cell has 208 atoms and is 10.9 × 10.9 Å in the plane. It repeats 18 Å of Si₀.₇₅Ge₀.₂₅ and 12 Å of amorphous SiO₂, with no vacuum. In the plane the Si₀.₇₅Ge₀.₂₅ has r²SCAN's lattice constant of Si (a = 5.444 Å). The alloy is ordered, but its atoms that bond to the film's anions are all Si, and so are those that bear H. Its band edges are those of a 16-atom cell of another order, which in r²SCAN lay within 0.06 eV (about 10% of the gap) of the mean of six random 64-atom ones. The film is one small, fully bonded network of about 2.2 g/cm³, which stands in for the glass. The channel's atoms with one, two and three bonds to O number 2, 5 and 2 at interface 1, and 2, 5 and 0 at interface 2. The cell has the bonds of a model of SiO₂ on Si(001). That is one of 48 networks that were annealed by switching bonds under a model of springs, with six H atoms on chosen sorts of site. The learned potential PET-MAD relaxed the lowest, and r²SCAN chose among eight for a low energy, a clean gap, a small field in the channel and a usual density. The cell was aged until 47 anneals and pushes with PET-MAD proposed nothing that r²SCAN put 0.01 eV lower. r²SCAN then relaxed its atoms and its period. A real interface has many local structures, and this is only one. The disorder of so small a cell leaves a built-in field of about 0.5 V/nm in the film, in HSE06, which shifts its levels with depth. The alloy's order has two planes of pure Si and two of half Ge in turn, which a trend with depth will follow. The three planes beside interface 2 have no Ge.", "method": "Plane-wave PAW DFT in our DFT code, with waves that fade out about a cutoff of 510 eV and end at 561, the one k-point (¼, ¼, ¼) and 0.01 eV of Gaussian smearing. The meta-GGA r²SCAN and the screened hybrid HSE06 each relaxed all the atoms, at a fixed lattice. The learned potential PET-MAD, which knows no charge, relaxed 48 starts near this site and proposed 13 forms. Rough neutral single points, and then the relaxed states' orbitals, suggested which charges could be stable with the Fermi level between about -1.6 and 2.5 eV on HSE06's scale below. No charge past ±4 was tried, nor past ±2 in a cell that differs from the clean one only by an O atom or an added H. r²SCAN relaxed the likeliest forms, and some that were built by rule, with the charge +3, +2, +1, 0 or −1. In each charge that it held, it also relaxed any new form among the lowest two that another learned potential found from those forms and 32 or more distortions. That search had two rounds, whose starts and forms are counted together, repeats included. The second had more and other distortions, and handed up to twice as many forms to r²SCAN. HSE06 relaxed the lowest of them and further starts, with the charge +1, 0 or −1. Each charge's lowest state was then solved again, in every functional, with a free spin and a search for lower electronic states. A charge counts only if it stays at the defect. Its periodic images are removed by this study's own solution of Komsa and Pasquarello's model, with a Gaussian charge and a fitted dipole between layers of calculated permittivity, lined up at the far atoms. As a check, HSE06 relaxed each state again in a cell of twice the area, without that search. A layer's band edges are calculated apart, in the same functional on a k-mesh, and lined up by the potential at its inner atoms. They are the bulk material's, and lack a thin layer's confinement, though a monolayer's are those of the lone sheet. A crystal's have r²SCAN's shift from spin–orbit coupling, which nothing else has, and a glass's lie in the tails of its bands. No energy has vibrations or temperature.", "known_errors": "Against 10 measured levels of dangling bonds at Si and SiC under SiO₂, HSE06 was 0.58 eV off on average (28% of the gap). That failed our check, as it did no better between like cases than predicting no change. On Si its +1/0 levels were on average 0.31 eV too low (28%), and its 0/−1 levels 0.13 eV too high (12%). On SiC those of a C adatom over a second-layer C, which may not be the measured centre, were 2.01 eV too high (62%). Against 46 measured levels of main-group defects in bulk crystals, placed in the middle of such stacks' channels, HSE06 gave a value for 43, and was 0.13 eV off on average (7% of the gap). That missed our marks, but beat predicting no change between like cases. Against 24 measured levels of transition metals placed likewise, HSE06 was 0.18 eV off on average (13% of the gap). That passed our check. Against 9 measured levels in insulators, which are less surely assigned, HSE06 gave a value for 7, and was 0.54 eV off on average (8% of the insulator's calculated gap), mostly too low. That missed our marks, but beat predicting no change between like cases. Against 36 measured valence offsets at insulators, HSE06 was 0.73 eV off on average (36% of their size), mostly too low. That missed our marks, but beat predicting no change between like cases. HSE06's isotropic hyperfine couplings were a median of 22% from 9 measured ones. That missed our marks, but beat predicting no change between like cases. A 4×4 k-mesh moved r²SCAN's formation energies of seven defects by up to 0.03 eV (about 1%) in a stack on Si that is 12 Å wide, and a Si vacancy's by 0.18 eV (about 5%) in one of 11 Å. The search for forms had one round unless the method says two, and it can miss a lower one, above all in a glass. After one round, a harder search put some charge over 0.1 eV lower in r²SCAN in 18 of 70 random defects, by 0.55 eV on average (19% of those formation energies) and up to 1.3. After two, a third round did so in 8 of 50 others, by 0.47 eV on average (23% of those formation energies) and up to 1.0. A state with fewer than two unpaired electrons had our DFT code's light search for lower electronic states, and its standard one lowered none of 180 such states. In 139 defects, VASP's r²SCAN levels on the same structures differed by 0.02 eV on average (0.8% of the first layer's HSE06 gap).", "notes": ["In HSE06's charge 0 the unpaired carrier is diffuse, with 45% of its spin near the defect and at most 11% on any atom, and the level 0/−1 lies near or past a band edge. So that may be a shallow state which this small cell confines, and whose depth it can't give.", "The defect may have further levels in its own layer's wider gap, since a charge whose orbital lies in the bands of Si₀.₇₅Ge₀.₂₅ can't be kept on it here.", "At a level outside the gap of Si₀.₇₅Ge₀.₂₅, one of the two charges would in time give its carrier to those bands. It stays at the defect here, since this thin cell's gap is wider or its own atoms hold it."], "conventions": "Edges, levels and orbitals count from each functional's own valence edge of Si₀.₇₅Ge₀.₂₅, where that layer comes nearest to the defect. A formation energy has the Fermi level there, and exchanges atoms with N₂ molecules and O₂ molecules. Atoms keep their numbers in the clean stack. The near atoms' places count from the defect's centre, with z across the layers. Each is at its periodic image nearest that, so a bond may cross the cell's edge. An IAO charge is an atom's charge in our DFT code's intrinsic atomic orbitals. A distortion includes any shift of whole layers against each other, which so small a cell can exaggerate.", "the_site_in_the_clean_stack_in_HSE06": {"atoms": [{"atom": "O160", "bonds_angstrom": ["Si 1.615", "Si 1.649"], "bond_angles_degrees": [148.5], "iao_charge": -0.9}]}, "band_edges_eV": {"HSE06": {"Si₀.₇₅Ge₀.₂₅": {"valence": 0.0, "conduction": 0.91}, "amorphous SiO₂": {"valence": -4.34, "conduction": 3.13}}, "HISS": {"Si₀.₇₅Ge₀.₂₅": {"valence": 0.0, "conduction": 1.17}, "amorphous SiO₂": {"valence": -4.86, "conduction": 3.68}}, "TASK": {"Si₀.₇₅Ge₀.₂₅": {"valence": 0.0, "conduction": 0.84}, "amorphous SiO₂": {"valence": -4.09, "conduction": 4.41}}, "r²SCAN": {"Si₀.₇₅Ge₀.₂₅": {"valence": 0.0, "conduction": 0.57}, "amorphous SiO₂": {"valence": -3.72, "conduction": 2.64}}, "G₀W₀ from HSE06, in the bulk crystal, on HSE06's scale, with no like correction to the defect's levels": {"known_error": "G₀W₀'s edges aren't shown to be better than the hybrids'. It has no vertex terms or vibrations, its gap of Si is 1.41 eV, or 26% over the 1.12 measured at room temperature, and a start from r²SCAN made seven crystals' gaps 6 to 15% narrower.", "Si₀.₇₅Ge₀.₂₅": {"valence": -0.55, "conduction": 0.63}}}, "lowest held charges as the Fermi level rises through the gap of Si₀.₇₅Ge₀.₂₅": {"HSE06": ["0", "−1"], "HISS": ["0", "−1"], "TASK": ["−1"], "r²SCAN": ["−1"]}, "charge_transition_levels": [{"charges": "+1/0", "eV": {"HSE06": -0.79, "HISS": -0.67, "TASK": -1.43}, "against Si₀.₇₅Ge₀.₂₅": {"under the valence edge": ["HSE06", "HISS", "TASK"]}, "in_HSE06": {"both_charges_can_be_the_lowest": true, "mass_weighted_distortion_angstrom_root_u": 11.1, "that without the shift of the whole Si₀.₇₅Ge₀.₂₅ against the rest": 9.3, "note": "The two charges differ in their bonds, so the distortion and any relaxation energy include that rebonding, which may have a barrier.", "from the edges of Si₀.₇₅Ge₀.₂₅, eV": {"over_valence": -0.79, "under_conduction": 1.71}, "from the edges of amorphous SiO₂, eV": {"over_valence": 3.55, "under_conduction": 3.92}, "at the fixed atoms of charge +1": {"vertical_level_eV": 0.55, "relaxation_energy_eV": 1.35}, "eV in a cell of twice the area": -0.7}}, {"charges": "0/−1", "eV": {"HSE06": 0.02, "HISS": 0.05, "TASK": -0.05}, "against Si₀.₇₅Ge₀.₂₅": {"in the gap": ["HSE06", "HISS"], "under the valence edge": ["TASK"]}, "in_HSE06": {"both_charges_can_be_the_lowest": true, "mass_weighted_distortion_angstrom_root_u": 1.0, "from the edges of Si₀.₇₅Ge₀.₂₅, eV": {"over_valence": 0.02, "under_conduction": 0.89}, "from the edges of amorphous SiO₂, eV": {"over_valence": 4.37, "under_conduction": 3.1}, "at the fixed atoms of charge 0": {"vertical_level_eV": 0.11, "relaxation_energy_eV": 0.08}, "eV in a cell of twice the area": -0.11}}], "U = E(q+1) + E(q−1) − 2E(q), in eV, by q": {"0": {"HSE06": 0.82, "HISS": 0.73, "TASK": 1.38}}, "charge_states": [{"charge": "+1", "formation_energy_eV": {"HSE06": 5.17, "HISS": 5.38, "r²SCAN": 5.27}, "in_HSE06": {"net_spin_moment_mu_B": 0, "atoms": [{"atom": "N209", "bonds_angstrom": {"Si3": 1.692, "Si139": 1.781, "Si11": 1.903}, "bond_angles_degrees": [89.4, 126.8, 139.7], "iao_charge": -1.05}, {"atom": "Si11", "bonds_angstrom": {"N209": 1.903, "Si8": 2.332, "Si24": 2.379}, "bond_angles_degrees": [103.5, 104.2, 118.5], "iao_charge": 0.3, "iao_charge_in_the_clean_stack": -0.14}, {"atom": "Si19", "bonds_angstrom": {"Si10": 2.369, "Si28": 2.384, "Ge25": 2.483}, "bond_angles_degrees": [99.7, 104.4, 108.6], "iao_charge": 0.02, "iao_charge_in_the_clean_stack": 0.02}], "new_bonds_angstrom": {"Si3–N209": 1.69, "Si11–N209": 1.9, "Si139–N209": 1.78}, "broken_bonds_angstrom": {"Si11–Si19": 2.67}, "largest_move_of_a_host_atom_angstrom": {"within 5 Å": 0.63, "beyond": 0.52}, "localised_orbitals": [{"eV": 0.49, "spin": "both", "filling": 0.0, "share_on_the_near_atoms": 0.6, "largest_shares": {"Si3": 0.2, "Si19": 0.13, "Si11": 0.08, "Ge25": 0.07}}], "included_correction_for_periodic_images_eV": 0.01, "near_atoms_angstrom": {"N209": [-0.28, 0.2, 0.77], "Si139": [-0.85, -1.02, -0.39], "Si3": [1.29, 0.37, 1.39], "O207": [0.34, -1.58, -1.37], "O146": [-2.11, -0.59, -1.32], "O156": [-1.32, -2.33, 0.41], "Si11": [-0.94, 1.23, 2.23], "O205": [2.23, 1.53, 0.85], "O151": [1.9, 1.73, -2.27], "O199": [-0.28, 3.26, -1.8], "Si12": [2.19, -1.28, 2.75], "Si142": [0.66, -2.8, -2.44], "Si8": [-2.65, 2.51, 1.29], "O185": [-2.41, 3.06, -0.25], "Si6": [-2.25, -2.87, 1.63], "Si112": [0.8, 2.76, -2.91], "Si129": [-1.25, 4.07, -0.8], "Si24": [-2.01, 0.1, 4.03], "Si19": [0.69, 2.64, 3.8], "Si10": [2.01, 4.23, 2.64], "Si28": [2.09, 1.47, 5.34], "Ge25": [-0.65, 3.99, 5.4]}}, "change of HSE06's formation energy in a cell of twice the area, eV": 0.05, "higher_forms_without_the_electronic_search": {"r²SCAN": [{"eV_higher": 0.28, "net_spin_moment_mu_B": 0, "new_bonds_angstrom": {"Si3–N209": 1.69, "Si12–N209": 1.91, "Si139–N209": 1.77}, "broken_bonds_angstrom": {"Si12–Si20": 2.73}}, {"eV_higher": 1.33, "net_spin_moment_mu_B": 0, "new_bonds_angstrom": {"Si3–N209": 1.65, "Si16–O156": 1.71, "Si139–N209": 1.57}, "broken_bonds_angstrom": {"Si139–O156": 3.08}}]}}, {"charge": "0", "formation_energy_eV": {"HSE06": 4.38, "HISS": 4.71}, "in_HSE06": {"net_spin_moment_mu_B": 1, "atoms": [{"atom": "N209", "bonds_angstrom": {"Si3": 1.609, "Si139": 1.632}, "bond_angles_degrees": [149.7], "iao_charge": -1.12}], "new_bonds_angstrom": {"Si3–N209": 1.61, "Si139–N209": 1.63}, "largest_move_of_a_host_atom_angstrom": {"within 5 Å": 0.19, "beyond": 0.12}, "hirshfeld_spins": {"N209": 0.11, "Si11": 0.1, "Si12": 0.09, "Si3": 0.07}, "hyperfine_couplings_MHz": [{"atom": "Si12", "isotope": "Si-29", "isotropic": -18.3, "principal_values": [-49.5, -3.5, -2.1]}, {"atom": "Si11", "isotope": "Si-29", "isotropic": -12.7, "principal_values": [-48.8, 4.7, 6.0]}, {"atom": "Si3", "isotope": "Si-29", "isotropic": 30.9, "principal_values": [17.0, 36.8, 38.9]}, {"atom": "N209", "isotope": "N-14", "isotropic": 5.9, "principal_values": [-0.2, -0.1, 18.0]}], "localised_orbitals": [{"eV": 0.05, "spin": "down", "filling": 0.0, "share_on_the_near_atoms": 0.42, "largest_shares": {"Si11": 0.1, "N209": 0.09, "Si12": 0.09, "Si3": 0.07}}], "included_correction_for_periodic_images_eV": -0.02, "near_atoms_angstrom": {"N209": [0.0, 0.0, 0.0], "Si3": [0.88, 0.52, 1.24], "Si139": [-0.78, -1.21, -0.77], "O207": [0.22, -2.0, -1.79], "O156": [-1.37, -2.4, 0.2], "O146": [-2.09, -0.77, -1.65], "O205": [2.08, 1.62, 0.96], "Si11": [-0.67, 1.61, 2.73], "O151": [1.92, 1.64, -2.25], "Si12": [2.05, -1.15, 2.62], "O199": [-0.23, 3.22, -1.76], "O185": [-2.29, 2.97, -0.1], "Si8": [-2.5, 2.49, 1.46], "Si6": [-2.21, -2.83, 1.5], "Si112": [0.81, 2.67, -2.87], "Si129": [-1.19, 4.0, -0.73], "Si142": [0.67, -3.22, -2.69]}}, "change of HSE06's formation energy in a cell of twice the area, eV": 0.14}, {"charge": "−1", "formation_energy_eV": {"HSE06": 4.4, "HISS": 4.76, "r²SCAN": 4.06}, "in_HSE06": {"net_spin_moment_mu_B": 0, "atoms": [{"atom": "N209", "bonds_angstrom": {"Si139": 1.616, "Si3": 1.621}, "bond_angles_degrees": [146.9], "iao_charge": -1.18}], "new_bonds_angstrom": {"Si3–N209": 1.62, "Si139–N209": 1.62}, "largest_move_of_a_host_atom_angstrom": {"within 5 Å": 0.19, "beyond": 0.13}, "included_correction_for_periodic_images_eV": 0.09, "near_atoms_angstrom": {"N209": [-0.03, 0.03, -0.01], "Si3": [0.86, 0.51, 1.26], "Si139": [-0.77, -1.19, -0.76], "O207": [0.22, -2.0, -1.78], "O156": [-1.38, -2.39, 0.2], "O146": [-2.08, -0.78, -1.68], "O205": [2.09, 1.61, 0.94], "Si11": [-0.63, 1.61, 2.71], "O151": [1.91, 1.63, -2.25], "Si12": [2.04, -1.14, 2.57], "O199": [-0.25, 3.22, -1.76], "O185": [-2.28, 2.99, -0.08], "Si8": [-2.48, 2.49, 1.5], "Si6": [-2.22, -2.82, 1.5], "Si112": [0.8, 2.67, -2.86], "Si129": [-1.19, 4.0, -0.72], "Si142": [0.67, -3.23, -2.68]}}, "change of HSE06's formation energy in a cell of twice the area, eV": 0.01}], "to_add_to_HSE06's_formation_energies_eV": {"with O from amorphous SiO₂ that is in equilibrium with the element Si": -4.29}, "charges_tried_and_not_held": {"r²SCAN": {"+3": "a hole lay in the stack's own filled states, wholly or in part", "+2": "a hole lay in the stack's own filled states, wholly or in part", "0": "a hole lay in the stack's own filled states, wholly or in part"}}, "agreement_of_the_functionals": {"formation_energies_of_one_sign": "3 of 3"}, "run_times": ["r²SCAN relaxation in our DFT code (208 atoms): 37 s on 16 vCPUs (AMD EPYC).", "search of the defect's forms with the learned potential PET-MAD, 2 runs (208 atoms): 195 to 383 s each on 16 vCPUs (AMD EPYC, Intel Xeon).", "r²SCAN single point with a search for lower states in our DFT code (208 atoms): 97 s on 16 vCPUs (AMD EPYC).", "r²SCAN rough single points on the proposed forms in our DFT code, 4 runs (208 atoms): 54 to 105 s each on 16 vCPUs (AMD EPYC 9755, Intel Xeon 6975P-C).", "r²SCAN relaxation in our DFT code, 20 runs (208 atoms): 11 to 27 s each on one H100.", "relaxations with a learned potential, and not DFT, 4 runs (208 atoms): 6 to 9 s each on one shared H100.", "r²SCAN single point with a search for lower states in our DFT code, 3 runs (208 atoms): 11 s each on one H100.", "HSE06 relaxation in our DFT code (208 atoms): 221 s on 16 vCPUs (AMD EPYC).", "HSE06 single point with a search for lower states in our DFT code, 6 runs (208 atoms): 29 to 34 s each on one H100.", "HSE06 relaxation in our DFT code, 9 runs (208 to 416 atoms): 14 to 68 s each on one H100.", "HISS single point with a search for lower states in our DFT code, 3 runs (208 atoms): 44 to 47 s each on one H100.", "HISS single point with a search for lower states in our DFT code (208 atoms): 58 s on one H200.", "TASK single point with a search for lower states in our DFT code, 3 runs (208 atoms): 11 to 14 s each on one H100.", "TASK single point with a search for lower states in our DFT code (208 atoms): 91 s on 16 vCPUs (AMD EPYC).", "HSE06 relaxation in our DFT code (416 atoms): 40 s on one H200."]}